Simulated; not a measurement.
{"reaction": "RhCp(CO)(PMe3) → RhCp(PMe3) + CO", "what": "Loss of CO from carbonyl(cyclopentadienyl)(trimethylphosphine)rhodium as a neutral molecule, in the gas", "ligands": {"Cp": "cyclopentadienyl", "CO": "carbonyl", "PMe3": "trimethylphosphine"}, "about": "Each species is calculated as one uncharged molecule in vacuum, in its lowest form found, whatever its form in a real solid, liquid or vapour. Molecules are chosen to fill series, and some have never been made.", "series": ["Loss of CO from MCp(CO)(PMe3) as a neutral molecule, in the gas", "Loss of CO from RhCp(CO)Z (Z neutral) as a neutral molecule, in the gas"], "method": {"program": "The DFT code, in Gaussian basis sets, with all electrons and scalar relativity (X2C).", "structures": "Shapes, conformers and spins were searched with the learned potential OrbMol-v2. The lowest few of each spin were then relaxed in PBE0-D3(BJ), which also gave the harmonic vibrations. That used x2c-TZVPPall on C and H, and the energies' basis on other atoms.", "energies": "Single points on those structures, each with a search for lower electronic states, in x2c-TZVPPall (quadruple zeta from K on) with added diffuse functions, and with no counterpoise correction. Open shells are unrestricted, and so is a singlet where that lowers it. Each species has the spin that is lowest in ωB97M-V, which is the main method. ωB97M(2) is a double hybrid. Its second-order term can fail badly for a partly filled d shell, above all in the first row.", "CCSD(T)": "On restricted Hartree–Fock orbitals, in x2c-TZVPPall, plus MP2's change on going to x2c-QZVPPall with added diffuse functions. Hf to Hg instead have cc-pwCVTZ-PP and cc-pwCVQZ-PP, with core potentials. The valence is correlated, with any shells just under it, and the rest is frozen. It isn't extrapolated to a complete basis.", "thermal_terms": "An ideal gas at 1 bar, of rigid rotors with PBE0-D3(BJ)'s unscaled harmonic vibrations. The entropy of modes under about 100 cm⁻¹ is damped by Grimme's formula. Only one conformer counts, so entropies and free energies of floppy molecules are rough. All the methods share these terms, and the spin–orbit shift.", "charges_and_bond_orders": "Intrinsic charges and spin populations come from the DFT code's own form of intrinsic atomic orbitals, and bond orders are Wiberg–Mayer indices in similar orbitals.", "spin_orbit_coupling": "Its shift is that of self-consistent two-component PBE0, in a triple-zeta basis with spin–orbit core potentials on heavy atoms. A light degenerate radical has its first-order lowering instead, and a free F, Cl or Br atom has its hydride's shift plus that lowering (an atom's from the DFT code's built-in PBE atom)."}, "check_against_measurements": "This reaction counts as unchecked, as the check had too few cases like it. On 25 measured binding enthalpies of neutral ligands (mostly CO on transition metals, and amines and ethers on group 13), ωB97M-V is off by a mean of 13 kJ/mol (12%), and misses the marks that were set beforehand.", "check_of_the_search": "Of 139 random reactions that were searched again, with 2.5 times the effort and other random starts, 0 of 263 species and 2 of 32 saddles came out over 4 kJ/mol lower. The largest fall in a barrier was 41 kJ/mol (13%). The reaction enthalpies moved by a mean of 0.1 kJ/mol (0.04%). That leaves out 1 whose repeat hadn't ended.", "doubts": ["Some of these results are doubtful; see the notes after them."], "products_less_reactants": {"enthalpy_at_298_K_kJ_per_mol": {"ωB97M-V": 231.3, "PBE0-D3(BJ)": 259.8, "r²SCAN-D4": 276.6, "ωB97M(2)": 269.9, "CCSD(T)": 257.0}, "agreement": "The 5 values agree on its sign. They span 45 kJ/mol, or 20% of ωB97M-V's.", "its_parts_kJ_per_mol": {"ωB97M-V electronic energy": 240.9, "spin–orbit shift": -1.0, "PBE0-D3(BJ) zero-point energy": -12.6, "heating to 298 K": 4.0}, "PBE0-D3(BJ)_entropy_at_298_K_J_per_mol_K": 172, "ωB97M-V_Gibbs_energy_at_1_bar_kJ_per_mol": {"298 K": 180, "500 K": 145, "700 K": 110}, "D3(BJ)_dispersion's_part_of_PBE0's_value_kJ_per_mol": 13.9}, "the_broken_bond_in_PBE0-D3(BJ)": {"ligand": "CO", "distances_Å": {"Rh–C": 1.81}, "bond_order": 1.19, "relaxed_force_constant_N_per_m": 388, "ligand's_intrinsic_charge_e": -0.21, "ligand's_Bader_charge_e": -0.26, "electronic_energy_to_part_the_unrelaxed_fragments_kJ_per_mol": 282, "their_relaxation_afterwards_kJ_per_mol": {"the rest": -7, "the ligand": -5}}, "ceilings_on_the_rate": {"method": "A rough ceiling, as no path was searched: the equilibrium constant, times the rate at which the two products would rejoin if every collision of hard spheres 5 Å across did so, and at most kT/h. A barrier to rejoining, a change of spin or the need to line up makes the real rate lower, perhaps by powers of ten. It's the forward rate alone, in the high-pressure limit, so a small molecule at a reactor's pressure can be far slower, and a surface far faster. The rates aren't checked against measurements, and an error of 10 kJ/mol changes one 8-fold at 300 °C. The methods share their entropies, whose error can be tenfold too, and isn't in the spread.", "200 °C": {"log10_of_the_rate_per_s": {"ωB97M-V": -6.6, "PBE0-D3(BJ)": -9.7, "r²SCAN-D4": -11.6, "ωB97M(2)": -10.9, "CCSD(T)": -9.4}, "spread_across_methods_in_powers_of_ten": 5.0, "in_ωB97M-V": {"set_by": "the products' parting", "ΔH_kJ_per_mol": 231, "log10_of_the_prefactor_of_exp(−ΔH/RT)_per_s": 18.9}}, "300 °C": {"log10_of_the_rate_per_s": {"ωB97M-V": -2.2, "PBE0-D3(BJ)": -4.8, "r²SCAN-D4": -6.3, "ωB97M(2)": -5.7, "CCSD(T)": -4.5}, "spread_across_methods_in_powers_of_ten": 4.1, "in_ωB97M-V": {"set_by": "the products' parting", "ΔH_kJ_per_mol": 230, "log10_of_the_prefactor_of_exp(−ΔH/RT)_per_s": 18.8}}, "400 °C": {"log10_of_the_rate_per_s": {"ωB97M-V": 0.9, "PBE0-D3(BJ)": -1.3, "r²SCAN-D4": -2.6, "ωB97M(2)": -2.1, "CCSD(T)": -1.1}, "spread_across_methods_in_powers_of_ten": 3.5, "in_ωB97M-V": {"set_by": "the products' parting", "ΔH_kJ_per_mol": 229, "log10_of_the_prefactor_of_exp(−ΔH/RT)_per_s": 18.7}}}, "species": [{"species": "RhCp(CO)(PMe3)", "name": "carbonyl(cyclopentadienyl)(trimethylphosphine)rhodium", "formula": "C9H14OPRh", "spin": "singlet", "spins_tried": ["singlet", "triplet"], "starts_relaxed": {"by the learned potential": 38, "by DFT, until clearly higher": 4}, "in_PBE0-D3(BJ)": {"bonds_to_the_centre": [{"ligand": "Cp", "count": 1, "binds": "by 5 of its 5 possible donor atoms", "distances_Å": {"Rh–C": [2.239, 2.28, 2.282, 2.301, 2.301]}, "sum_of_those_bonds'_orders": 0.92, "ligand's_intrinsic_charge_e": -0.49}, {"ligand": "CO", "count": 1, "distances_Å": {"Rh–C": 1.81}, "bond_order": 1.19, "relaxed_force_constant_N_per_m": 388, "ligand's_intrinsic_charge_e": -0.21}, {"ligand": "PMe3", "count": 1, "distances_Å": {"Rh–P": 2.219}, "bond_order": 0.69, "relaxed_force_constant_N_per_m": 219, "ligand's_intrinsic_charge_e": 0.35}], "angles_degrees": {"C–Rh–Cp": [141], "C–Rh–P": [87], "Cp–Rh–P": [133]}, "centre's_charge_e": {"intrinsic": 0.35, "Bader": 0.23}, "dipole_moment_D": 3.85, "highest_filled_level_eV": -5.14, "orbital_gap_eV": 4.72, "zero_point_energy_kJ_per_mol": 544.9, "entropy_at_298_K_J_per_mol_K": 503, "strongest_harmonic_infrared_bands_[cm⁻¹,km/mol]": [[793, 92], [956, 43], [969, 177], [1307, 45], [2040, 895]], "atoms_Å": "Rh 0.000 0.000 0.000; C -0.706 -0.903 1.973; C 0.485 -0.139 2.223; C 0.209 1.211 1.945; C -1.128 1.276 1.454; C -1.711 -0.023 1.538; H -0.817 -1.964 2.135; H 1.414 -0.531 2.604; H 0.893 2.038 2.044; H -1.641 2.175 1.148; H -2.724 -0.285 1.277; C -0.150 0.738 -1.646; O -0.220 1.173 -2.712; C 2.696 -1.030 -1.897; P 1.229 -1.575 -0.966; C 1.939 -2.798 0.183; C 0.389 -2.637 -2.185; H 2.382 -0.359 -2.697; H 3.235 -1.878 -2.325; H 3.355 -0.474 -1.230; H 2.587 -2.289 0.896; H 2.518 -3.551 -0.357; H 1.136 -3.288 0.734; H 1.064 -3.390 -2.596; H -0.459 -3.126 -1.706; H 0.006 -2.013 -2.993"}}, {"species": "RhCp(PMe3)", "name": "(cyclopentadienyl)(trimethylphosphine)rhodium", "formula": "C8H14PRh", "spin": "triplet", "⟨S²⟩_in_ωB97M-V": 2.006, "spins_tried": ["singlet", "triplet"], "electronic_energies_of_other_low_spins_over_this_one_kJ_per_mol": {"broken-symmetry singlet (a mixture of spins, with ⟨S²⟩ = 0.46 in ωB97M-V)": {"ωB97M-V": 9.3, "PBE0-D3(BJ)": 11.7, "r²SCAN-D4": 11.1, "ωB97M(2)": 4.0}}, "starts_relaxed": {"by the learned potential": 98, "by DFT, until clearly higher": 4}, "in_PBE0-D3(BJ)": {"bonds_to_the_centre": [{"ligand": "Cp", "count": 1, "binds": "by 5 of its 5 possible donor atoms", "distances_Å": {"Rh–C": [2.244, 2.261, 2.262, 2.294, 2.294]}, "sum_of_those_bonds'_orders": 1.32, "ligand's_intrinsic_charge_e": -0.49}, {"ligand": "PMe3", "count": 1, "distances_Å": {"Rh–P": 2.254}, "bond_order": 0.71, "relaxed_force_constant_N_per_m": 172, "ligand's_intrinsic_charge_e": 0.22}], "angles_degrees": {"Cp–Rh–P": [139]}, "centre's_charge_e": {"intrinsic": 0.27, "Bader": 0.13}, "centre's_intrinsic_spin_population": 1.48, "dipole_moment_D": 3.05, "highest_filled_level_eV": -4.52, "orbital_gap_eV": 3.03, "zero_point_energy_kJ_per_mol": 518.9, "entropy_at_298_K_J_per_mol_K": 478, "strongest_harmonic_infrared_bands_[cm⁻¹,km/mol]": [[784, 90], [965, 200], [1303, 36], [3045, 57], [3137, 44]], "atoms_Å": "Rh 0.000 0.000 0.000; C 0.931 -0.879 1.903; C 0.957 -1.853 0.874; C 1.774 -1.362 -0.181; C 2.251 -0.078 0.204; C 1.732 0.219 1.489; H 0.405 -0.964 2.842; H 0.454 -2.807 0.894; H 2.022 -1.886 -1.091; H 2.906 0.554 -0.374; H 1.923 1.117 2.055; C -3.383 0.815 0.463; P -1.663 1.436 0.501; C -1.566 2.115 2.193; C -1.824 2.965 -0.490; H -3.625 0.485 -0.547; H -4.094 1.585 0.772; H -3.469 -0.044 1.129; H -2.393 2.799 2.400; H -0.620 2.643 2.312; H -1.588 1.293 2.910; H -0.885 3.518 -0.451; H -2.633 3.599 -0.119; H -2.018 2.702 -1.530"}}, {"species": "CO", "name": "carbon monoxide", "formula": "CO", "smiles": "[C-]#[O+]", "spin": "singlet"}], "notes_on_the_results": {"doubts": ["ωB97M-V's reaction energy is 26 kJ/mol below CCSD(T)'s 267 (both electronic), so the main value is unsure.", "In ωB97M-V the broken-symmetry singlet (a mixture of spins, with ⟨S²⟩ = 0.46 in ωB97M-V) of RhCp(PMe3) is only 9 kJ/mol higher, which is too little to be sure of its spin."]}, "run_times": ["search over shapes, conformers and spins, with the learned potential OrbMol-v2, 3 runs (2 to 26 atoms): 11 to 409 s each on 4 vCPUs (AMD EPYC, Intel Xeon).", "PBE0-D3(BJ) relaxations and vibrations, in the DFT code, 2 runs (24 to 26 atoms): 641 to 1,225 s each on 16 vCPUs (AMD EPYC).", "single points in four functionals, with PBE0's charges and bond orders, in the DFT code, 3 runs (24 to 26 atoms): 290 to 473 s each on 16 vCPUs (AMD EPYC).", "PBE0-D3(BJ) relaxations and vibrations, in the DFT code (2 atoms): 6 s on 4 vCPUs (AMD EPYC).", "single points in four functionals, with PBE0's charges and bond orders, in the DFT code (2 atoms): 9 s on 4 vCPUs (AMD EPYC).", "PBE0 single points without and with spin–orbit coupling, in the DFT code, 2 runs (24 to 26 atoms): 43 to 154 s each on 8 vCPUs (AMD EPYC).", "CCSD(T) in a triple-zeta basis, and MP2 in a quadruple-zeta one, in the DFT code, 2 runs (24 to 26 atoms): 57 to 176 s each on one H100.", "PBE0 single points without and with spin–orbit coupling, in the DFT code (2 atoms): 3 s on 4 vCPUs (AMD EPYC).", "CCSD(T) in a triple-zeta basis, and MP2 in a quadruple-zeta one, in the DFT code (2 atoms): 3 s on 4 vCPUs (AMD EPYC).", "PBE0-D3(BJ) single points of the two unrelaxed fragments, in the DFT code (24 atoms): 47 s on 8 vCPUs (Intel Xeon)."]}